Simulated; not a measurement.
{"formula": "KLi(NH2)2", "space_group": "Pnma", "property": "electric field gradients and quadrupole couplings", "method": {"name": "r²SCAN+rVV10", "program": "dft", "known_error": "In our tests on 74 crystals, 83 quadrupole couplings of various elements lay typically 10% from the measured ones, and within 25% four times in five, though small ones can be far off."}, "notes": ["The gradients are for atoms at rest. Vzz is the tensor's principal value of largest size. A coupling is the size of eQVzz/h, for the isotope's tabulated quadrupole moment Q (Stone, IAEA, INDC(NDS)-0833, 2021). A site's number counts its element's sites in the structure's order.", "Our tests had no ²H, and no ¹⁴N in a molecule. Where water or a CH₃, NH₃ or NH₄ group turns, a measured coupling is an average, and can be far smaller.", "The remaining notes are on the crystal's structure and ground state.", "The gap in r²SCAN+rVV10 is typically 20 to 30% too narrow, by our tests."], "caution": "Some of these results are doubtful; see the notes after them.", "values": {"sites": {"K": {"Vzz_1e21_V_per_m2": -0.87, "asymmetry": 0.77, "isotope": "39K", "quadrupole_coupling_size_MHz": 1.27, "highest_NQR_line_MHz": 0.694}, "Li": {"Vzz_1e21_V_per_m2": -0.049, "asymmetry": 0.12, "isotope": "7Li", "quadrupole_coupling_size_MHz": 0.047, "highest_NQR_line_MHz": 0.024}, "N1": {"Vzz_1e21_V_per_m2": -6.84, "asymmetry": 0.86, "Vzz_axis": "along b", "isotope": "14N", "quadrupole_coupling_size_MHz": 3.38, "highest_NQR_line_MHz": 3.26}, "N2": {"Vzz_1e21_V_per_m2": -7.52, "asymmetry": 0.79, "Vzz_axis": "at 90° to the line to its nearest atom, an H", "isotope": "14N", "quadrupole_coupling_size_MHz": 3.71, "highest_NQR_line_MHz": 3.52}, "H1": {"Vzz_1e21_V_per_m2": 3.39, "asymmetry": 0.13, "isotope": "2H", "quadrupole_coupling_size_MHz": 0.234, "highest_NQR_line_MHz": 0.183}, "H2": {"Vzz_1e21_V_per_m2": 3.73, "asymmetry": 0.11, "isotope": "2H", "quadrupole_coupling_size_MHz": 0.258, "highest_NQR_line_MHz": 0.2}, "H3": {"Vzz_1e21_V_per_m2": 3.8, "asymmetry": 0.12, "isotope": "2H", "quadrupole_coupling_size_MHz": 0.263, "highest_NQR_line_MHz": 0.205}}}, "structure": {"cell": {"a": 7.202, "b": 3.671, "c": 11.393}, "sites": [["K", "4c", 0.1287, 0.25, 0.2328], ["Li", "4c", 0.3776, 0.25, 0.5008], ["N", "4c", 0.123, 0.25, 0.9072], ["N", "4c", 0.1462, 0.25, 0.6168], ["H", "4c", 0.1254, 0.25, 0.8173], ["H", "4c", 0.261, 0.25, 0.9283], ["H", "8d", 0.0787, 0.0357, 0.5782]], "relaxed_in": "r²SCAN+rVV10", "starting_structure": "a guess, made by putting other elements into another crystal's structure, and relaxing or resizing it with learned potentials"}, "ground_state": {"method": "r²SCAN+rVV10", "program": "dft", "energy_above_hull_meV_per_atom": 0, "magnetic_order": "none"}, "notes_on_the_results": {"notes": ["By Löwdin's projections, N1's p orbital along the axis of Vzz holds 1.83 electrons, and the two across it 1.41 each on average; N2's p orbital along the axis of Vzz holds 1.82 electrons, and the two across it 1.38 each on average. These counts move charge from anions to cations, so they compare only between sites with like neighbours, and to about 0.03 electron. In our tests such counts followed large changes of a gradient, but not always those of about 10%.", "Where the asymmetry is near 1, Vzz's sign and axis say little."]}, "run_times": {"this_property": ["r²SCAN+rVV10 single point with electric field gradients (32 atoms, 120 k-points): 9 s on 16 vCPUs (AMD EPYC).", "r²SCAN+rVV10 single point (32 atoms, 120 k-points): 11 s on 16 vCPUs (AMD EPYC).", "Together these used 5.3 vCPU-minutes."]}}